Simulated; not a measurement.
{"formula": "VOF3", "space_group": "P2_1/c", "property": "vacancy", "of": {"defect": "O vacancy", "charge": 0}, "method": {"name": "r²SCAN+rVV10 supercell, relaxed in a fixed cell", "program": "dft", "known_error": "In 25 pure metals the vacancy's energy was 0.3 eV from the measured one on average and up to 1.1 eV off, and O's in twelve oxides 0.8 eV and up to 1.9; no alloy or metallic compound was checked, and of magnetic compounds only two oxides, whose O vacancies were 0.3 and 0.9 eV too high."}, "notes": ["It is in a supercell of 80 atoms that repeats every 10.7 Å.", "In the compound the chemical potential of O is at most its element's, and wherever it is lower, the vacancy costs less by as much.", "Only the neutral defect was calculated, though in a crystal with a gap a charged one may cost less.", "The remaining notes are on the crystal's structure and ground state.", "In our tests on thirteen oxides of pentavalent V, the gap in r²SCAN was from 13% narrower than the measured one to 30% wider, and more often wider."], "structure": {"cell": {"a": 5.483, "b": 4.991, "c": 9.255, "beta": 91.19}, "sites": [["V", "4e", 0.1746, 0.0836, 0.3758], ["O", "4e", 0.3029, 0.1664, 0.9406], ["F", "4e", 0.0478, 0.2066, 0.2102], ["F", "4e", 0.1537, 0.6365, 0.0458], ["F", "4e", 0.4105, 0.6105, 0.8146]], "relaxed_in": "r²SCAN+rVV10", "starting_structure": "a measured one from the Crystallography Open Database"}, "values": {"formation_energy_with_its_atom_put_in_its_element_eV": 2.62, "the_same_with_no_atom_moved_eV": 3.51, "element_as": "O₂ molecules", "change_of_net_moment_muB": 2.0}, "ground_state": {"method": "r²SCAN+rVV10", "program": "dft", "energy_above_hull_meV_per_atom": 0, "magnetic_order": "none"}, "notes_on_the_results": {"notes": ["Relaxing moves the nearest atom, V, by 0.45 Å outwards. The only distance that shortens by 0.4 Å or more, to under 3.6 Å, is F–V, from 2.37 to 1.93 Å.", "The crystal's gap in r²SCAN+rVV10 is 3.79 eV, and the vacancy leaves 1.0 electrons in it, about 2.9 eV above the valence band, and 1.0 electrons in it, about 3.3 eV above the valence band. Its empty levels lie down to about 0.2 eV under the conduction band.", "A learned potential (PET-OMat) gave DFT its first guess, and found no other low minimum by pushing the atoms around this vacancy. From the undistorted crystal, DFT reached the same energy."]}, "run_times": {"this_property": ["The learned potential PET-OMat, relaxations of a supercell with a vacancy (79 atoms, 1 defect position): 3.2 min on 16 vCPUs (AMD EPYC).", "r²SCAN+rVV10 relaxation in a fixed cell, 5 runs (9 k-points): from 18 s (80 atoms, 5 steps) to 4.4 min (79 atoms, 15 steps) on 16 vCPUs, summing to 10 min.", "r²SCAN+rVV10 single point, 6 runs (79 atoms, spin-polarised): from 36 s (9 k-points) to 4.4 min (16 k-points) on 16 vCPUs, summing to 12 min.", "r²SCAN+rVV10 single point, 2 runs (20 atoms): 10 s (36 k-points) and 15 s (64 k-points) on 4 vCPUs (Intel Xeon).", "Together these used 6.9 vCPU-hours.", "Its runs, timed or not, include those on the perfect crystal, but not any shared ones behind its element's energy."]}}